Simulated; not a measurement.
{"formula": "Lu3Pd2Ga9", "space_group": "Immm", "property": "Bader charges", "method": {"name": "r²SCAN, with Bader's analysis of the density", "program": "our DFT code", "known_error": "In our tests on over 100 crystals, our DFT code's and VASP's mean charges of an element differed by 0.01 e in the median, and by about 0.3 e at most, in perchlorates, where our DFT code's match a calculation with all the electrons."}, "notes": ["Sites are numbered by element in the order of the structure's list, and are given only where an element's atoms differ by 0.05 e or more.", "A Bader charge is not an oxidation state: in a salt it's usually smaller, and in an alloy it also counts how the atoms share the space.", "Our own script averages the atoms' charges, and gives any maximum of the density on a bond between two like atoms of a non-metal or metalloid to those atoms.", "Electrons between the atoms, as in an electride, count as an atom's unless the density has a maximum there."], "structure": {"cell": {"a": 4.21, "b": 9.376, "c": 12.306}, "sites": [["Lu", "2a", 0, 0, 0], ["Lu", "4i", 0, 0, 0.3002], ["Pd", "4h", 0, 0.1838, 0.5], ["Ga", "2d", 0.5, 0, 0.5], ["Ga", "8l", 0, 0.2825, 0.1386], ["Ga", "8l", 0, 0.368, 0.3449]], "relaxed_in": "r²SCAN", "starting_structure": "a calculated one from the Materials Project"}, "values": {"mean_charges_e": {"Lu": 1.58, "Pd": -0.86, "Ga": -0.34}, "charges_of_unlike_sites_e": {"Ga1": 0.01, "Ga2": -0.29, "Ga3": -0.47}, "mean_basin_volumes_Å3": {"Lu": 15.3, "Pd": 19.4, "Ga": 17.6}}, "ground_state": {"method": "r²SCAN", "program": "our DFT code", "energy_above_hull_meV_per_atom": 0, "magnetic_order": "none"}, "run_times": {"this_property": ["Our DFT code, r²SCAN single point with Bader charges (14 atoms, 400 k-points): 26 s on 16 vCPUs (AMD EPYC)."]}}